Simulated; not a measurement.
{"formula": "GaN", "space_group": "P6_3mc", "property": "point defect", "of": {"defect": "Mg on Ga's site"}, "method": {"name": "HSE06 supercell at one k-point, with the atoms relaxed from where r²SCAN left them after a search in PBEsol, and corrected for its size, with r²SCAN's changes of energy in a larger supercell of 140 atoms", "program": "VASP 6.6.1, with our DFT code for the band gap and the permittivities, and pydefect 0.10.1 for the correction", "known_error": "Only two deep acceptors' levels were checked, which were 0.06 and 0.13 eV deeper than measured; those tests had no larger supercell and no relaxation in the hybrid."}, "notes": ["Charges from +1 to −1 were calculated, in a supercell of 72 atoms whose images lie 9.5 Å apart. There, at one mean-value k-point, away from Γ, VASP relaxed ten defect structures with PBEsol, and then, with r²SCAN, the best at each charge that the defect held. A relaxation stops, often at its first step in the second functional, once it is predicted to gain under 4 meV more in the first or 8 meV in the second, and that gain is counted. One that runs out of steps may have up to 50 meV left. The size correction (after Kumagai and Oba) uses a static permittivity of 9.6 to 10.6 by axis.", "Only the nearest neighbours are listed, so longer bonds may be left out.", "The remaining notes are on the crystal's structure and ground state.", "The gap in r²SCAN is typically 20 to 30% too narrow, by our tests."], "caution": "Some of these results are doubtful; see the notes after them.", "structure": {"cell": {"a": 3.183, "c": 5.183}, "sites": [["Ga", "2b", "1/3", "2/3", 0], ["N", "2b", "1/3", "2/3", 0.3768]], "relaxed_in": "r²SCAN", "starting_structure": "a calculated one from the Materials Project"}, "values": {"host_band_gap_eV": 3.2, "stable_charges": [0, -1], "transition_levels": [{"charges": "0/-1", "above_valence_band_eV": null, "below_conduction_band_eV": null}]}, "ground_state": {"method": "r²SCAN", "program": "our DFT code", "energy_above_hull_meV_per_atom": 0, "magnetic_order": "none"}, "notes_on_the_results": {"notes": ["VASP then relaxed the perfect cell and three of the defect's structures in HSE06, on the same lattice. The perfect cell's atoms hardly moved. The valence-band top is the perfect cell's highest level, moved by r²SCAN's step from its k-point to the true top, and the gap of 3.2 eV is HSE06's by our DFT code.", "A carrier is widely spread in the hybrid. In so small a cell its exchange with itself and the size correction then make its level too deep, so that isn't settled. In our tests such acceptors came out 0.15 to 0.35 eV deeper than measured.", "With r²SCAN, VASP also relaxed the states that are stable or nearly so in a larger supercell, of 140 atoms whose images lie 12.2 Å apart, and corrected them likewise. That changed their energies by +0.03 eV at 0 and −0.03 eV at −1. HSE06 wasn't run in that cell, and its energies at those charges are given the same changes.", "As the Fermi level rises through the gap, the defect's charge goes from 0 to −1. (0/−1) isn't settled, and came out 0.33 eV above the valence-band top and 2.87 eV below the conduction-band bottom. No positive state was found to be stable in the gap.", "Counting from the valence-band top, the study from r²SCAN's energies, in the same gap, has (0/−1) shallow, about 0.14 eV from the valence-band top by a hydrogen-like model.", "At a charge of −1, it has 4 N at 2.02 Å, where Ga had 4 N at 1.95 Å. At a charge of 0, with one unpaired electron and 49% of the atoms' spin on three N, it has 4 N at 2.03 to 2.07 Å, where Ga had 4 N at 1.95 Å.", "The defect's own relaxation in HSE06 gained 0.02 eV at +1, 0.03 eV at 0 and 0.00 eV at −1. At a charge of 0 a carrier has a wide orbital, which in so small a cell gains up to 0.16 eV too much by exchange with itself, so it may be bound that much less.", "The following capture's numbers are only for information, and aren't settled, since its level isn't. At a charge of 0 the defect can capture an electron from the conduction-band bottom, which frees 2.87 eV. The atoms then move, by 0.7 amu^½ Å in mass-weighted distance, and give 0.24 eV to phonons, so the emission peaks at 2.62 eV. Of that relaxation, 0.14 eV is the correction for the cell's size, mostly for the ions' polarisation beyond it. The motion and its forces are only those within the cell. By the forces that set off that motion, the phonons' mean energy is 63 meV, and so the Huang–Rhys factor is 3.9. That makes the band 0.29 eV wide at half its height in the cold, and 0.32 eV at 300 K. The two states' parabolas cross 7.1 eV up, which is the classical barrier to capture without light. Any error in HSE06's gap passes into these energies.", "HSE06 often makes so wide a gap too narrow, by a few tenths of an eV or, in the widest, by over 2 eV, so levels may lie further from one edge or both than is given, and one just inside the true gap may be missed."]}, "run_times": {"this_property": ["Our DFT code, r²SCAN single point (4 atoms, 245 k-points): 5 s on 4 vCPUs (AMD EPYC).", "Our DFT code, HSE06 single point (4 atoms, 245 k-points): 9 s on 16 vCPUs (AMD EPYC).", "Our DFT code, r²SCAN single point with band energies (4 atoms, 486 k-points, bands at 4 k-points): 3 s on 4 vCPUs (AMD EPYC).", "Our DFT code, r²SCAN DFPT Γ-point phonons, permittivity and Born charges with their ground state (4 atoms, 486 k-points, 486-point k-mesh for the density and further k-points of its own for the field's response): 17 s on 4 vCPUs (AMD EPYC).", "pydefect, finite-size charge corrections, 16 runs: 2 to 3 s each on 4 vCPUs (AMD EPYC), summing to 34 s.", "Its runs, timed or not, include those on the perfect crystal, and the semilocal search for the defect's structures."]}}